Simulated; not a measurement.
{"formula": "C17H16N2", "space_group": "P-1", "property": "point defect", "of": {"defect": "Si on N's site", "site": ["N", "2i", 0.1676, 0.8679, 0.1912]}, "method": {"name": "HSE06 supercell at one k-point, with the atoms held where r²SCAN+rVV10 left them after a search in PBEsol, and corrected for its size", "program": "VASP 6.6.1, with our DFT code for the band gap and the permittivities, and pydefect 0.10.1 for the correction"}, "notes": ["Only the nearest neighbours are listed, so longer bonds may be left out.", "The remaining notes are on the crystal's structure and ground state.", "In a crystal of molecules, the gap in r²SCAN+rVV10 was typically 35 to 45% narrower than by G₀W₀ in our tests."], "caution": "Some of these results are doubtful; see the notes after them.", "values": {"host_band_gap_eV": 3.58, "stable_charges": [1, 0, -1], "transition_levels": [{"charges": "+1/0", "above_valence_band_eV": 0.43, "below_conduction_band_eV": 3.15}, {"charges": "0/-1", "above_valence_band_eV": 2.38, "below_conduction_band_eV": 1.2}]}, "structure": {"cell": {"a": 7.842, "b": 8.358, "c": 9.931, "alpha": 82.32, "beta": 89.11, "gamma": 79.53}, "sites": [["C", "2i", 0.0334, 0.3086, 0.4294], ["C", "2i", 0.0175, 0.754, 0.6836], ["C", "2i", 0.0449, 0.7225, 0.4459], ["C", "2i", 0.1475, 0.848, 0.6713], ["C", "2i", 0.1803, 0.2139, 0.9666], ["C", "2i", 0.1766, 0.8158, 0.4332], ["C", "2i", 0.1972, 0.3761, 0.9703], ["C", "2i", 0.2272, 0.8778, 0.5472], ["C", "2i", 0.2529, 0.9122, 0.0635], ["C", "2i", 0.2574, 0.8536, 0.3002], ["C", "2i", 0.2729, 0.0882, 0.0575], ["C", "2i", 0.3091, 0.4137, 0.0644], ["C", "2i", 0.3867, 0.1259, 0.152], ["C", "2i", 0.4061, 0.289, 0.1527], ["C", "2i", 0.4272, 0.2543, 0.6216], ["C", "2i", 0.4419, 0.8776, 0.3005], ["C", "2i", 0.4367, 0.4236, 0.6601], ["H", "2i", 0.0059, 0.6752, 0.357], ["H", "2i", 0.0454, 0.269, 0.2197], ["H", "2i", 0.0929, 0.1842, 0.8936], ["H", "2i", 0.1351, 0.3816, 0.42], ["H", "2i", 0.1238, 0.4732, 0.8994], ["H", "2i", 0.1869, 0.9009, 0.7569], ["H", "2i", 0.1715, 0.8971, 0.9796], ["H", "2i", 0.3268, 0.9532, 0.5389], ["H", "2i", 0.3223, 0.5402, 0.0673], ["H", "2i", 0.2998, 0.2226, 0.6435], ["H", "2i", 0.3355, 0.5173, 0.6078], ["H", "2i", 0.3805, 0.8334, 0.0564], ["H", "2i", 0.4188, 0.4244, 0.7693], ["H", "2i", 0.4379, 0.542, 0.3667], ["H", "2i", 0.4488, 0.2552, 0.5122], ["H", "2i", 0.4976, 0.3145, 0.2241], ["N", "2i", 0.1676, 0.8679, 0.1912], ["N", "2i", 0.4936, 0.0045, 0.2375]], "relaxed_in": "r²SCAN+rVV10", "starting_structure": "a measured one from the Crystallography Open Database"}, "ground_state": {"method": "r²SCAN+rVV10", "program": "our DFT code", "energy_above_hull_meV_per_atom": 181, "magnetic_order": "none"}, "notes_on_the_results": {"notes": ["Charges from +1 to −1 were calculated, in a supercell of 140 atoms whose images lie 10.4 Å apart. There, at one mean-value k-point, away from Γ, VASP relaxed ten defect structures with PBEsol, and then, with r²SCAN+rVV10, the best at each charge that the defect held. A relaxation stops, often at its first step in the second functional, once it is predicted to gain under 4 meV more in the first or 8 meV in the second, and that gain is counted. One that runs out of steps may have up to 50 meV left. The size correction (after Kumagai and Oba) uses a static permittivity of 2.7 to 3.6 by axis. Of two sites it is on the one that is lowest at a charge of −1, by 0.52 eV in PBEsol. Its other charges were started only there, and on another site its levels may differ.", "VASP then ran HSE06 on three of the defect's structures and on the perfect cell, with the atoms held. Those are the states that were stable in r²SCAN or might become so, and the hybrid hasn't tested any other charge. The valence-band top is the perfect cell's highest level, moved by r²SCAN's step from its k-point to the true top, and the gap of 3.6 eV is HSE06's by our DFT code.", "As the Fermi level rises through the gap, the defect's charge goes from +1 to 0, then −1. (+1/0) lies 0.43 eV above the valence-band top and 3.15 eV below the conduction-band bottom. (0/−1) lies 2.38 eV above the valence-band top and 1.20 eV below the conduction-band bottom.", "Counting from the valence-band top, the study from r²SCAN+rVV10's energies, in the same gap, has (+1/0) at 0.54 eV; (0/−1) at 2.35 eV.", "At a charge of −1, it has 2 C at 1.81 to 1.92 Å, where N had 2 C at 1.28 to 1.46 Å, and lies 0.4 Å off the site, and 3 H atoms have moved 0.7 to 0.8 Å off their sites. At a charge of 0, with one unpaired electron and 33% of the atoms' spin on one C, it has 2 C at 1.85 to 1.89 Å, where N had 2 C at 1.28 to 1.46 Å, and lies 0.5 Å off the site, and one H atom has moved 0.8 Å away from the defect's site. At a charge of +1, it has 2 C at 1.79 to 1.90 Å, where N had 2 C at 1.28 to 1.46 Å, and lies 0.8 Å off the site.", "At a charge of +1, HSE06 leaves a force of 0.7 eV/Å, net of any in the perfect cell, on an atom, so that state might gain up to some tenths of an eV by relaxing.", "HSE06 often makes so wide a gap too narrow, by a few tenths of an eV or, in the widest, by over 2 eV, so levels may lie further from one edge or both than is given, and one just inside the true gap may be missed.", "The remaining notes are on the crystal's structure and ground state.", "Its volume ends 7% smaller than in the measured structure from which it began. The calculation leaves out thermal and zero-point expansion."], "on_the_method": {"known_error": "Only two deep acceptors' levels were checked, which were 0.06 and 0.13 eV deeper than measured."}}, "run_times": {"this_property": ["Our DFT code, r²SCAN single point, 2 runs (70 atoms): 6 s (18 k-points) and 14 s (64 k-points) on 16 vCPUs (AMD EPYC).", "Our DFT code, r²SCAN single point with band energies, 3 runs (70 atoms): from 12 s (18 k-points, bands at 44 k-points) to 29 s (40 k-points, bands at 4 k-points) on 16 vCPUs, summing to 58 s.", "Our DFT code, HSE06 single point with band energies (70 atoms, 18 k-points, bands at 2 k-points): 5.7 min on 32 vCPUs (Intel Xeon).", "Our DFT code, r²SCAN DFPT Γ-point phonons, permittivity and Born charges with their ground state (70 atoms, 32 k-points, further k-points of its own for the field's response): 5.3 min on 16 vCPUs (Intel Xeon).", "pydefect, finite-size charge corrections, 11 runs: 2 to 3 s each on 4 vCPUs, summing to 25 s.", "Its runs, timed or not, include those on the perfect crystal, and the semilocal search for the defect's structures."]}}